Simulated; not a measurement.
{"formula": "CoCl2·4H2O", "space_group": "P2_1/c", "property": "effective masses", "method": {"name": "r²SCAN+U+rVV10 without spin–orbit coupling or phonons, as the bare bands' conductivity masses, averaged over each edge's carriers at 300 K", "program": "The DFT code and BoltzTraP2 26.3.1"}, "notes": ["A carrier's mass is the harmonic mean over directions.", "The distance to the next band is the least at one k-point, among the states within 0.1 eV of the edge.", "The moments are held in their order, which a real crystal may have lost at 300 K. Another order, even of nearly the same energy, can halve or double a heavy mass.", "Values are capped at 50 mₑ. A heavier mass is only rough, and the interpolation's noise can make it far too light.", "These masses can depend strongly on the U, and with the same U two codes differed by a quarter in one of our tests. Real carriers in such a crystal may hop as small polarons, which are left out.", "Coordinates of k are in the reciprocal axes of the conventional cell.", "The remaining notes are on the crystal's structure and ground state.", "In our tests on oxides, the gap in r²SCAN with a U missed measured ones by 0.5 eV on average, and was about as often too wide as too narrow.", "r²SCAN+U+rVV10 can choose the wrong magnetic order, or give one to a crystal that really has none."], "caution": "Some of these results are doubtful; see the notes after them.", "structure": {"cell": {"a": 5.943, "b": 9.098, "c": 11.502, "beta": 110.18}, "sites": [["Co", "4e", 0.2484, 0.1679, 0.238], ["O", "4e", 0.036, 0.6188, 0.1948], ["O", "4e", 0.1696, 0.527, 0.6392], ["O", "4e", 0.4941, 0.0343, 0.3704], ["O", "4e", 0.4869, 0.7261, 0.3352], ["H", "4e", -0.0014, 0.1557, 0.3899], ["H", "4e", 0.0095, 0.5658, 0.5978], ["H", "4e", 0.0516, 0.5126, 0.1856], ["H", "4e", 0.2839, 0.5764, 0.6086], ["H", "4e", 0.3243, 0.6902, 0.289], ["H", "4e", 0.3745, 0.5648, 0.0565], ["H", "4e", 0.4766, 0.1933, 0.0789], ["H", "4e", 0.4958, 0.0714, 0.642], ["Cl", "4e", 0.0325, 0.6925, 0.9306], ["Cl", "4e", 0.3519, 0.1348, 0.8877]], "relaxed_in": "r²SCAN+U+rVV10 (U = 2.3 eV on Co)", "starting_structure": "a calculated one from the Materials Project"}, "values": {"electron_mass_mₑ": "over 50", "electron_masses_by_direction_mₑ": {"along a": "over 50", "along b": "over 50", "normal to the ab plane": "over 50"}, "electron_density_of_states_mass_mₑ": 34, "effective_density_of_conduction_states_at_300_K_per_cm3": 5e+21, "conduction_bottom_at": "Γ", "distance_to_the_next_conduction_band_of_its_spin_eV": 0.0, "hole_mass_mₑ": 21, "hole_masses_by_direction_mₑ": {"along a": 9.0, "along b": 33, "normal to the ab plane": "over 50"}, "hole_density_of_states_mass_mₑ": 12, "effective_density_of_valence_states_at_300_K_per_cm3": 1.1e+21, "valence_top_at": "zone-boundary point k = (0.5, 0, −0.5)", "distance_to_the_next_valence_band_of_its_spin_eV": 0.0}, "ground_state": {"method": "r²SCAN+U+rVV10", "program": "dft", "energy_above_hull_meV_per_atom": 0, "magnetic_order": "antiferromagnetic", "kind_of_order_is_decided_in_this_method": false}, "notes_on_the_results": {"notes": ["The conduction band comes within 0.02 eV of its bottom at the zone-boundary point k = (0.5, 0, −0.5) too.", "Electrons, whose edge lies at Γ: 870 mₑ along a, 1100 along b and 4000 normal to the ab plane, with a harmonic mean of 1300. Their band comes within 0.02 eV of that edge at the zone-boundary point k = (0.5, 0, −0.5), where the gap counts as direct. Their density-of-states mass, with all bands and valleys, is 34.2 mₑ. Two bands of one spin meet at the edge, to within 5 meV.", "Holes, whose edge lies at the zone-boundary point k = (0.5, 0, −0.5): 8.99 mₑ along a, 33.2 along b and 840 normal to the ab plane, with a harmonic mean of 21.0. Their density-of-states mass, with all bands and valleys, is 12.4 mₑ. At the edge's own wavevector, the next band of its spin lies 0.06 eV lower. Among the states within 0.1 eV of the edge, that vertical distance falls to zero.", "The remaining notes are on the crystal's structure and ground state.", "The magnetic order is undecided, since the lowest states are too close to rank with confidence."], "on_the_method": {"known_error": "We have no test on magnets or on crystals of molecules or on bands as narrow as its electrons' and holes', whose masses depend strongly on the functional and the U, and whose real carriers often hop as small polarons."}}, "run_times": {"this_property": ["r²SCAN+U+rVV10 single point with band energies, 4 runs (60 atoms, 72 k-points, spin-polarised): from 91 s (bands at 32 k-points) to 9.4 min (bands at 320 k-points) on 16 vCPUs, summing to 17 min.", "BoltzTraP2, band interpolation and Boltzmann transport (60 atoms, 16 bands, 71 irreducible k-points): 3 s on 4 vCPUs (AMD EPYC).", "Together these used 4.7 vCPU-hours."]}}